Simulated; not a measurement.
{"series": "XPS shifts: perfect cells of amorphous Ga₂O₃", "what_changes": "the cell, or the atom", "about": "These values are gathered from the members' own records, and the series may have further members that aren't given here. A pair of members is compared in the methods that have both. The methods disagree on it if two put it in opposite orders, each by more than any stated margin, and it's otherwise too close to tell if one is within that margin. Signs are counted likewise. A percentage is null where the mean size is within the margin. Agreement between methods doesn't show that they're right.", "quantities": [{"quantity": "the binding energy of O 1s less Ga 2p's, less the same in crystalline β-Ga₂O₃, in eV", "methods_and_checks": ["Plane-wave PAW DFT in VASP 6.6.1, with the potentials In_d, Ga_d_GW, Zn, O and H, at 450 eV, in a periodic amorphous cell of about 72 metal atoms, made self-consistent at the one k-point (¼, ¼, ¼). Each run begins with a rough one in PBEsol, which in a charged cell gives a BRMIX warning, as it starts from neutral atoms. Every run is a single point at a structure that r²SCAN relaxed in our DFT code, in a cell that a learned potential had quenched. r²SCAN and LAK are meta-GGAs, and HSE06 is a screened hybrid. A shift is a core electron's binding energy, as XPS sees it, less its element's mean in the perfect cell. An initial-state shift has no hole, and is that of the depth of r²SCAN's 1s level, for the metals too. A shift with the hole comes from the cost in total energy of taking an electron from one atom's O 1s, In 3d, Ga 2p or Zn 2p shell and out of the cell, while the valence electrons relax, without spin, and the atoms and the other core electrons are held. That cost less the 1s level's depth is set against its mean over eight O, or two atoms of that metal, drawn at random from the perfect cell, and the difference is added to the initial-state shift. So a cell's drawn atoms of one element have the same mean shift in every method, and the methods' agreement on the metals is partly by construction. The crystals were relaxed in r²SCAN in VASP, and then run likewise. In, Ga and Zn count as bonded to O within 2.65, 2.35 and 2.5 Å, and to H within 2.45, 2.2 and 2.25, and H to O within 1.3. An initial-state shift can have the wrong sign beside a defect: in our first 450 or so defects, r²SCAN's hole added 0.4 to 1.0 eV at a hydroxyl, and took 0.3 to 1.0 eV from a metal with trapped electrons, 0.2 ± 0.1 from a hydride's metal and 0.1 ± 0.2 from an O beside a vacancy. Beside a charged defect that was alone, with no free carriers, the shifts would be roughly 0.2 eV higher for each positive charge and lower for each negative one, which can be 100% of them, and that isn't added. The few drawn atoms leave the zero of the shifts with a hole unsure by about 0.04 eV, or 8% of a shift of 0.5 eV. In five defects' cells, a cutoff of 600 eV or four k-points moved r²SCAN's shifts by at most 0.01 eV, or 2% of their mean size. Between gases, such shifts were within about 5% of those of PySCF with all electrons, though each metal had only two or three gases. No larger cell was tried, and no second code has repeated a film. Against hydroxyls' measured O 1s shifts in eight crystalline hydroxides and oxyhydroxides, r²SCAN's were 14% (0.16 eV) off on average, mostly too small, which passes our bar of 25%. LAK's and HSE06's were 12% off. In amorphous InGaZnO₄, ZnGa₂O₄ and ZnAl₂O₄, seven separations of O 1s from a metal's line, less the same in that metal's own oxide, were 92% (0.23 eV) off in r²SCAN, which misses that bar, though the sources themselves scatter by 0.1 to 0.3 eV. The shifts of metal–metal bonds in GaSe and InSe had the right sign and were 33% too small, but are too few for a test. No shift at a vacancy or a hydride was checked."], "members": [{"member": "cell 1", "r²SCAN": -0.08, "LAK": -0.06, "HSE06": -0.1}, {"member": "cell 2", "r²SCAN": -0.12, "LAK": -0.1, "HSE06": -0.1}, {"member": "cell 3", "r²SCAN": -0.08, "LAK": -0.06, "HSE06": -0.09}, {"member": "cell 4", "r²SCAN": -0.12, "LAK": -0.14, "HSE06": -0.12}, {"member": "cell 5", "r²SCAN": -0.06, "LAK": -0.05, "HSE06": -0.07}, {"member": "cell 6", "r²SCAN": -0.05, "LAK": -0.04, "HSE06": -0.03}, {"member": "cell 7", "r²SCAN": -0.09, "LAK": -0.07, "HSE06": -0.08}, {"member": "cell 8", "r²SCAN": -0.12, "LAK": -0.1, "HSE06": -0.12}], "agreement": {"margin": 0.05, "all methods": {"on_each_member's_sign": {"agree": 6, "disagree": 0, "too_close_to_tell": 2}, "on_each_pair's_order": {"agree": 3, "disagree": 0, "too_close_to_tell": 25}}, "LAK against r²SCAN": {"on_each_member's_sign": {"agree": 6, "disagree": 0, "too_close_to_tell": 2}, "on_each_pair's_order": {"agree": 4, "disagree": 0, "too_close_to_tell": 24}, "mean_difference": 0.0125, "mean_absolute_difference_as_percent_of_the_mean_size": 19.4, "mean_absolute_difference_in_changes_between_members_as_percent_of_their_mean_size": null}, "HSE06 against r²SCAN": {"on_each_member's_sign": {"agree": 7, "disagree": 0, "too_close_to_tell": 1}, "on_each_pair's_order": {"agree": 3, "disagree": 0, "too_close_to_tell": 25}, "mean_difference": 0.00125, "mean_absolute_difference_as_percent_of_the_mean_size": 12.5, "mean_absolute_difference_in_changes_between_members_as_percent_of_their_mean_size": null}}}, {"quantity": "the Ga 2p shift of an atom drawn at random, with the hole, in eV", "methods_and_checks": ["Plane-wave PAW DFT in VASP 6.6.1, with the potentials In_d, Ga_d_GW, Zn, O and H, at 450 eV, in a periodic amorphous cell of about 72 metal atoms, made self-consistent at the one k-point (¼, ¼, ¼). Each run begins with a rough one in PBEsol, which in a charged cell gives a BRMIX warning, as it starts from neutral atoms. Every run is a single point at a structure that r²SCAN relaxed in our DFT code, in a cell that a learned potential had quenched. r²SCAN and LAK are meta-GGAs, and HSE06 is a screened hybrid. A shift is a core electron's binding energy, as XPS sees it, less its element's mean in the perfect cell. An initial-state shift has no hole, and is that of the depth of r²SCAN's 1s level, for the metals too. A shift with the hole comes from the cost in total energy of taking an electron from one atom's O 1s, In 3d, Ga 2p or Zn 2p shell and out of the cell, while the valence electrons relax, without spin, and the atoms and the other core electrons are held. That cost less the 1s level's depth is set against its mean over eight O, or two atoms of that metal, drawn at random from the perfect cell, and the difference is added to the initial-state shift. So a cell's drawn atoms of one element have the same mean shift in every method, and the methods' agreement on the metals is partly by construction. The crystals were relaxed in r²SCAN in VASP, and then run likewise. In, Ga and Zn count as bonded to O within 2.65, 2.35 and 2.5 Å, and to H within 2.45, 2.2 and 2.25, and H to O within 1.3. An initial-state shift can have the wrong sign beside a defect: in our first 450 or so defects, r²SCAN's hole added 0.4 to 1.0 eV at a hydroxyl, and took 0.3 to 1.0 eV from a metal with trapped electrons, 0.2 ± 0.1 from a hydride's metal and 0.1 ± 0.2 from an O beside a vacancy. Beside a charged defect that was alone, with no free carriers, the shifts would be roughly 0.2 eV higher for each positive charge and lower for each negative one, which can be 100% of them, and that isn't added. The few drawn atoms leave the zero of the shifts with a hole unsure by about 0.04 eV, or 8% of a shift of 0.5 eV. In five defects' cells, a cutoff of 600 eV or four k-points moved r²SCAN's shifts by at most 0.01 eV, or 2% of their mean size. Between gases, such shifts were within about 5% of those of PySCF with all electrons, though each metal had only two or three gases. No larger cell was tried, and no second code has repeated a film. Against hydroxyls' measured O 1s shifts in eight crystalline hydroxides and oxyhydroxides, r²SCAN's were 14% (0.16 eV) off on average, mostly too small, which passes our bar of 25%. LAK's and HSE06's were 12% off. In amorphous InGaZnO₄, ZnGa₂O₄ and ZnAl₂O₄, seven separations of O 1s from a metal's line, less the same in that metal's own oxide, were 92% (0.23 eV) off in r²SCAN, which misses that bar, though the sources themselves scatter by 0.1 to 0.3 eV. The shifts of metal–metal bonds in GaSe and InSe had the right sign and were 33% too small, but are too few for a test. No shift at a vacancy or a hydride was checked."], "members": [{"member": "cell 1, Ga 28 (4 O)", "r²SCAN": 0.18, "LAK": 0.19, "HSE06": 0.19}, {"member": "cell 1, Ga 65 (4 O)", "r²SCAN": 0.29, "LAK": 0.29, "HSE06": 0.28}, {"member": "cell 2, Ga 1 (5 O)", "r²SCAN": -0.07, "LAK": -0.06, "HSE06": -0.06}, {"member": "cell 2, Ga 60 (5 O)", "r²SCAN": -0.2, "LAK": -0.21, "HSE06": -0.2}, {"member": "cell 3, Ga 0 (4 O)", "r²SCAN": 0.22, "LAK": 0.22, "HSE06": 0.22}, {"member": "cell 3, Ga 31 (4 O)", "r²SCAN": 0.03, "LAK": 0.03, "HSE06": 0.03}, {"member": "cell 4, Ga 39 (6 O)", "r²SCAN": -0.1, "LAK": -0.08, "HSE06": -0.1}, {"member": "cell 4, Ga 56 (5 O)", "r²SCAN": 0.12, "LAK": 0.09, "HSE06": 0.12}, {"member": "cell 5, Ga 13 (4 O)", "r²SCAN": 0.13, "LAK": 0.12, "HSE06": 0.13}, {"member": "cell 5, Ga 26 (4 O)", "r²SCAN": 0.38, "LAK": 0.39, "HSE06": 0.39}, {"member": "cell 6, Ga 22 (4 O)", "r²SCAN": -0.07, "LAK": -0.08, "HSE06": -0.07}, {"member": "cell 6, Ga 50 (5 O)", "r²SCAN": -0.3, "LAK": -0.3, "HSE06": -0.3}, {"member": "cell 7, Ga 18 (5 O)", "r²SCAN": 0.05, "LAK": 0.05, "HSE06": 0.07}, {"member": "cell 7, Ga 71 (5 O)", "r²SCAN": -0.25, "LAK": -0.25, "HSE06": -0.27}, {"member": "cell 8, Ga 15 (4 O)", "r²SCAN": 0.11, "LAK": 0.09, "HSE06": 0.11}, {"member": "cell 8, Ga 16 (5 O)", "r²SCAN": -0.12, "LAK": -0.1, "HSE06": -0.12}], "agreement": {"margin": 0.05, "all methods": {"on_each_member's_sign": {"agree": 14, "disagree": 0, "too_close_to_tell": 2}, "on_each_pair's_order": {"agree": 104, "disagree": 0, "too_close_to_tell": 16}}, "LAK against r²SCAN": {"on_each_member's_sign": {"agree": 14, "disagree": 0, "too_close_to_tell": 2}, "on_each_pair's_order": {"agree": 104, "disagree": 0, "too_close_to_tell": 16}, "mean_difference": -0.000625, "mean_absolute_difference_as_percent_of_the_mean_size": 5.7, "mean_absolute_difference_in_changes_between_members_as_percent_of_their_mean_size": 6.5}, "HSE06 against r²SCAN": {"on_each_member's_sign": {"agree": 14, "disagree": 0, "too_close_to_tell": 2}, "on_each_pair's_order": {"agree": 104, "disagree": 0, "too_close_to_tell": 16}, "mean_difference": 0.00125, "mean_absolute_difference_as_percent_of_the_mean_size": 3.1, "mean_absolute_difference_in_changes_between_members_as_percent_of_their_mean_size": 3.8}}}, {"quantity": "the O 1s shift of an atom drawn at random, with the hole, in eV", "methods_and_checks": ["Plane-wave PAW DFT in VASP 6.6.1, with the potentials In_d, Ga_d_GW, Zn, O and H, at 450 eV, in a periodic amorphous cell of about 72 metal atoms, made self-consistent at the one k-point (¼, ¼, ¼). Each run begins with a rough one in PBEsol, which in a charged cell gives a BRMIX warning, as it starts from neutral atoms. Every run is a single point at a structure that r²SCAN relaxed in our DFT code, in a cell that a learned potential had quenched. r²SCAN and LAK are meta-GGAs, and HSE06 is a screened hybrid. A shift is a core electron's binding energy, as XPS sees it, less its element's mean in the perfect cell. An initial-state shift has no hole, and is that of the depth of r²SCAN's 1s level, for the metals too. A shift with the hole comes from the cost in total energy of taking an electron from one atom's O 1s, In 3d, Ga 2p or Zn 2p shell and out of the cell, while the valence electrons relax, without spin, and the atoms and the other core electrons are held. That cost less the 1s level's depth is set against its mean over eight O, or two atoms of that metal, drawn at random from the perfect cell, and the difference is added to the initial-state shift. So a cell's drawn atoms of one element have the same mean shift in every method, and the methods' agreement on the metals is partly by construction. The crystals were relaxed in r²SCAN in VASP, and then run likewise. In, Ga and Zn count as bonded to O within 2.65, 2.35 and 2.5 Å, and to H within 2.45, 2.2 and 2.25, and H to O within 1.3. An initial-state shift can have the wrong sign beside a defect: in our first 450 or so defects, r²SCAN's hole added 0.4 to 1.0 eV at a hydroxyl, and took 0.3 to 1.0 eV from a metal with trapped electrons, 0.2 ± 0.1 from a hydride's metal and 0.1 ± 0.2 from an O beside a vacancy. Beside a charged defect that was alone, with no free carriers, the shifts would be roughly 0.2 eV higher for each positive charge and lower for each negative one, which can be 100% of them, and that isn't added. The few drawn atoms leave the zero of the shifts with a hole unsure by about 0.04 eV, or 8% of a shift of 0.5 eV. In five defects' cells, a cutoff of 600 eV or four k-points moved r²SCAN's shifts by at most 0.01 eV, or 2% of their mean size. Between gases, such shifts were within about 5% of those of PySCF with all electrons, though each metal had only two or three gases. No larger cell was tried, and no second code has repeated a film. Against hydroxyls' measured O 1s shifts in eight crystalline hydroxides and oxyhydroxides, r²SCAN's were 14% (0.16 eV) off on average, mostly too small, which passes our bar of 25%. LAK's and HSE06's were 12% off. In amorphous InGaZnO₄, ZnGa₂O₄ and ZnAl₂O₄, seven separations of O 1s from a metal's line, less the same in that metal's own oxide, were 92% (0.23 eV) off in r²SCAN, which misses that bar, though the sources themselves scatter by 0.1 to 0.3 eV. The shifts of metal–metal bonds in GaSe and InSe had the right sign and were 33% too small, but are too few for a test. No shift at a vacancy or a hydride was checked."], "members": [{"member": "cell 1, O 123 (Ga3)", "r²SCAN": 0.37, "LAK": 0.39, "HSE06": 0.38}, {"member": "cell 1, O 130 (Ga3)", "r²SCAN": 0.48, "LAK": 0.49, "HSE06": 0.51}, {"member": "cell 1, O 160 (Ga3)", "r²SCAN": -0.35, "LAK": -0.37, "HSE06": -0.36}, {"member": "cell 1, O 175 (Ga3)", "r²SCAN": -0.11, "LAK": -0.12, "HSE06": -0.13}, {"member": "cell 1, O 179 (Ga3)", "r²SCAN": 0.2, "LAK": 0.22, "HSE06": 0.2}, {"member": "cell 1, O 79 (Ga3)", "r²SCAN": -0.89, "LAK": -0.91, "HSE06": -0.91}, {"member": "cell 1, O 88 (Ga4)", "r²SCAN": -0.24, "LAK": -0.24, "HSE06": -0.24}, {"member": "cell 1, O 95 (Ga3)", "r²SCAN": -0.1, "LAK": -0.1, "HSE06": -0.1}, {"member": "cell 2, O 103 (Ga3)", "r²SCAN": 0.06, "LAK": 0.06, "HSE06": 0.06}, {"member": "cell 2, O 133 (Ga3)", "r²SCAN": 0.37, "LAK": 0.38, "HSE06": 0.38}, {"member": "cell 2, O 153 (Ga3)", "r²SCAN": 0.18, "LAK": 0.16, "HSE06": 0.16}, {"member": "cell 2, O 166 (Ga3)", "r²SCAN": 0.55, "LAK": 0.55, "HSE06": 0.56}, {"member": "cell 2, O 79 (Ga3)", "r²SCAN": 0.23, "LAK": 0.23, "HSE06": 0.24}, {"member": "cell 2, O 84 (Ga3)", "r²SCAN": -0.05, "LAK": -0.07, "HSE06": -0.06}, {"member": "cell 2, O 88 (Ga3)", "r²SCAN": 0.37, "LAK": 0.4, "HSE06": 0.38}, {"member": "cell 2, O 93 (Ga4)", "r²SCAN": 0.34, "LAK": 0.35, "HSE06": 0.34}, {"member": "cell 3, O 100 (Ga3)", "r²SCAN": 0.43, "LAK": 0.46, "HSE06": 0.44}, {"member": "cell 3, O 139 (Ga3)", "r²SCAN": -0.26, "LAK": -0.27, "HSE06": -0.27}, {"member": "cell 3, O 140 (Ga3)", "r²SCAN": -0.55, "LAK": -0.55, "HSE06": -0.57}, {"member": "cell 3, O 166 (Ga3)", "r²SCAN": -0.66, "LAK": -0.67, "HSE06": -0.66}, {"member": "cell 3, O 179 (Ga3)", "r²SCAN": -0.26, "LAK": -0.25, "HSE06": -0.26}, {"member": "cell 3, O 84 (Ga3)", "r²SCAN": -1.1, "LAK": -1.1, "HSE06": -1.11}, {"member": "cell 3, O 86 (Ga3)", "r²SCAN": -0.22, "LAK": -0.24, "HSE06": -0.21}, {"member": "cell 3, O 91 (Ga3)", "r²SCAN": 0.46, "LAK": 0.45, "HSE06": 0.47}, {"member": "cell 4, O 110 (Ga4)", "r²SCAN": -0.19, "LAK": -0.2, "HSE06": -0.19}, {"member": "cell 4, O 130 (Ga3)", "r²SCAN": 0.15, "LAK": 0.15, "HSE06": 0.16}, {"member": "cell 4, O 134 (Ga3)", "r²SCAN": -0.43, "LAK": -0.44, "HSE06": -0.45}, {"member": "cell 4, O 141 (Ga3)", "r²SCAN": 0.13, "LAK": 0.13, "HSE06": 0.14}, {"member": "cell 4, O 154 (Ga3)", "r²SCAN": 0.06, "LAK": 0.08, "HSE06": 0.05}, {"member": "cell 4, O 162 (Ga3)", "r²SCAN": 0.11, "LAK": 0.11, "HSE06": 0.12}, {"member": "cell 4, O 75 (Ga4)", "r²SCAN": -0.02, "LAK": -0.02, "HSE06": -0.02}, {"member": "cell 4, O 90 (Ga3)", "r²SCAN": 0.37, "LAK": 0.38, "HSE06": 0.38}, {"member": "cell 5, O 109 (Ga3)", "r²SCAN": 0.47, "LAK": 0.47, "HSE06": 0.51}, {"member": "cell 5, O 110 (Ga2)", "r²SCAN": -1.04, "LAK": -1.03, "HSE06": -1.07}, {"member": "cell 5, O 125 (Ga3)", "r²SCAN": -0.22, "LAK": -0.22, "HSE06": -0.23}, {"member": "cell 5, O 134 (Ga3)", "r²SCAN": -0.71, "LAK": -0.73, "HSE06": -0.72}, {"member": "cell 5, O 138 (Ga3)", "r²SCAN": -0.67, "LAK": -0.68, "HSE06": -0.68}, {"member": "cell 5, O 155 (Ga3)", "r²SCAN": 0.3, "LAK": 0.3, "HSE06": 0.31}, {"member": "cell 5, O 167 (Ga3)", "r²SCAN": -0.15, "LAK": -0.14, "HSE06": -0.15}, {"member": "cell 5, O 76 (Ga3)", "r²SCAN": 0.18, "LAK": 0.2, "HSE06": 0.21}, {"member": "cell 6, O 118 (Ga3)", "r²SCAN": -0.63, "LAK": -0.66, "HSE06": -0.65}, {"member": "cell 6, O 124 (Ga3)", "r²SCAN": 0.3, "LAK": 0.31, "HSE06": 0.3}, {"member": "cell 6, O 137 (Ga3)", "r²SCAN": 0.41, "LAK": 0.41, "HSE06": 0.43}, {"member": "cell 6, O 164 (Ga2)", "r²SCAN": -0.81, "LAK": -0.82, "HSE06": -0.84}, {"member": "cell 6, O 72 (Ga3)", "r²SCAN": 0.44, "LAK": 0.46, "HSE06": 0.45}, {"member": "cell 6, O 75 (Ga3)", "r²SCAN": -0.08, "LAK": -0.09, "HSE06": -0.08}, {"member": "cell 6, O 94 (Ga3)", "r²SCAN": -0.04, "LAK": -0.04, "HSE06": -0.05}, {"member": "cell 6, O 98 (Ga3)", "r²SCAN": 0.63, "LAK": 0.64, "HSE06": 0.65}, {"member": "cell 7, O 107 (Ga3)", "r²SCAN": 0.93, "LAK": 0.95, "HSE06": 0.96}, {"member": "cell 7, O 151 (Ga3)", "r²SCAN": -0.07, "LAK": -0.08, "HSE06": -0.1}, {"member": "cell 7, O 157 (Ga3)", "r²SCAN": 0.79, "LAK": 0.81, "HSE06": 0.82}, {"member": "cell 7, O 163 (Ga3)", "r²SCAN": 0.47, "LAK": 0.47, "HSE06": 0.49}, {"member": "cell 7, O 75 (Ga2)", "r²SCAN": -0.39, "LAK": -0.36, "HSE06": -0.4}, {"member": "cell 7, O 82 (Ga3)", "r²SCAN": 0.7, "LAK": 0.7, "HSE06": 0.71}, {"member": "cell 7, O 90 (Ga3)", "r²SCAN": -0.72, "LAK": -0.75, "HSE06": -0.74}, {"member": "cell 7, O 95 (Ga3)", "r²SCAN": -0.99, "LAK": -1.02, "HSE06": -1.02}, {"member": "cell 8, O 102 (Ga3)", "r²SCAN": -0.88, "LAK": -0.89, "HSE06": -0.9}, {"member": "cell 8, O 119 (Ga4)", "r²SCAN": -0.13, "LAK": -0.15, "HSE06": -0.13}, {"member": "cell 8, O 129 (Ga3)", "r²SCAN": -0.19, "LAK": -0.18, "HSE06": -0.18}, {"member": "cell 8, O 149 (Ga3)", "r²SCAN": 0.63, "LAK": 0.64, "HSE06": 0.66}, {"member": "cell 8, O 155 (Ga3)", "r²SCAN": -0.01, "LAK": 0.0, "HSE06": -0.02}, {"member": "cell 8, O 167 (Ga3)", "r²SCAN": -0.1, "LAK": -0.09, "HSE06": -0.11}, {"member": "cell 8, O 80 (Ga3)", "r²SCAN": -0.19, "LAK": -0.19, "HSE06": -0.18}, {"member": "cell 8, O 89 (Ga3)", "r²SCAN": -0.55, "LAK": -0.56, "HSE06": -0.56}], "agreement": {"margin": 0.05, "all methods": {"on_each_member's_sign": {"agree": 59, "disagree": 0, "too_close_to_tell": 5}, "on_each_pair's_order": {"agree": 1876, "disagree": 0, "too_close_to_tell": 140}}, "LAK against r²SCAN": {"on_each_member's_sign": {"agree": 60, "disagree": 0, "too_close_to_tell": 4}, "on_each_pair's_order": {"agree": 1885, "disagree": 0, "too_close_to_tell": 131}, "mean_difference": 0.000156, "mean_absolute_difference_as_percent_of_the_mean_size": 2.8, "mean_absolute_difference_in_changes_between_members_as_percent_of_their_mean_size": 3.0}, "HSE06 against r²SCAN": {"on_each_member's_sign": {"agree": 59, "disagree": 0, "too_close_to_tell": 5}, "on_each_pair's_order": {"agree": 1883, "disagree": 0, "too_close_to_tell": 133}, "mean_difference": 0.000156, "mean_absolute_difference_as_percent_of_the_mean_size": 3.3, "mean_absolute_difference_in_changes_between_members_as_percent_of_their_mean_size": 3.3}}}]}